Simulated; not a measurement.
{"formula": "SrCrO4", "space_group": "P2_1/c", "property": "relaxed structure and ground state", "method": {"name": "PBE+U (U = 2.8 eV on Cr)", "program": "dft", "in_general": "The crystal is relaxed with density functional theory in a plane-wave PAW code, using PBE+U, with spin. That is PBE, a GGA functional, with Dudarev's U of 2.4 eV on V, 2.8 eV on Cr, 3.9 eV on Mn, 3.5 eV on Fe, 3.32 eV on Co, 6.2 eV on Ni, 4.38 eV on Mo and 6.2 eV on W. DFT starts from a learned potential's guess (PET-MAD or PET-OMat) where that lies near the starting structure, and from the starting structure too where the guess goes far. A few collinear magnetic orders are tried wherever a moment survives, and the relaxation keeps the starting symmetry unless such an order, or an order of the orbitals, lowers it. All this is at 0 K, for perfectly ordered crystals, without zero-point energy, spin–orbit coupling or long-range dispersion forces. Each U acts on the metal's d orbitals, made orthogonal to its neighbours' orbitals. The values are those that Wang et al. use (2021, Sci. Rep. 11, 15496), but we refitted V's, Cr's and Fe's to measured enthalpies, since theirs act on other orbitals and are too strong on these. With a U the d electrons can settle in several states. So where a magnetic ion's electrons have a choice of orbitals, or a magnet has little or no gap, the DFT code searches for the lowest state within the cell. Where its orbitals have less symmetry than the crystal, the atoms are free to follow.", "caveats": ["The reference energies of O₂, F₂, Cl₂ and each metal with a U, and most values of U, were fitted to measured formation enthalpies, which may have included this crystal's."]}, "values": {"volume_Å3_per_atom": 14.94, "density_g_per_cm3": 3.77, "formation_energy_eV_per_atom": -2.491, "band_gap_eV": 2.77, "least_direct_gap_eV": 2.8, "magnetic_order": "none"}, "structure": {"cell": {"a": 6.823, "b": 7.491, "c": 8.688, "beta": 126.15}, "sites": [["Sr", "4e", 0.1788, 0.1552, 0.2749], ["Cr", "4e", 0.3089, 0.6626, 0.197], ["O", "4e", 0.121, 0.6636, 0.618], ["O", "4e", 0.1928, 0.5042, 0.2541], ["O", "4e", 0.3334, 0.5967, 0.0281], ["O", "4e", 0.4136, 0.2164, 0.1214]], "relaxed_in": "PBE+U (U = 2.8 eV on Cr)", "starting_structure": "a measured one from the Crystallography Open Database", "before_relaxation": {"space_group": "P2_1/c", "cell": {"a": 6.741, "b": 7.375, "c": 8.591, "beta": 126.77}, "sites": [["Sr", "4e", 0.1699, 0.159, 0.2719], ["Cr", "4e", 0.3108, 0.6649, 0.1977], ["O", "4e", 0.1177, 0.6627, 0.6201], ["O", "4e", 0.2022, 0.5055, 0.2584], ["O", "4e", 0.3275, 0.6012, 0.0256], ["O", "4e", 0.4105, 0.2179, 0.1224]]}}, "measured": ["Measured at an unlisted temperature: a = 6.741 Å, b = 7.375 Å, c = 8.591 Å and β = 126.77° (Effenberger and Pertlik, Zeitschrift für Kristallographie, 1986; COD 9014695). The relaxed volume is 4.8% larger. In the measured cell, the relaxed fractional coordinates put every atom within 0.06 Å of its measured place."], "notes_on_the_results": {"notes": ["Relaxed SrCrO₄: space group P2_1/c, 24 atoms in the primitive cell, 14.94 Å³ per atom, 3.77 g/cm³", "Neighbours: Sr has 9 O at 2.60 to 3.02 Å [1 more O at 3.43 Å]. Cr has 4 O (2 at 1.65, 1 at 1.66 and 1 at 1.67 Å) [CrO₄ tetrahedron, angles 105 to 112°]. O1 has 1 Cr at 1.67 Å and 3 Sr (1 at 2.66, 1 at 2.76 and 1 at 3.02 Å). O2 has 1 Cr at 1.66 Å and 2 Sr at 2.63 and 2.65 Å. O3 has 1 Cr at 1.65 Å and 2 Sr at 2.60 and 2.73 Å. O4 has 1 Cr at 1.65 Å and 2 Sr at 2.62 and 2.66 Å. The shortest Sr–Cr distance is 3.36 Å.", "Formation energy: −2.491 eV per atom, from fcc Sr (space group Fm-3m), Cr's fitted energy and O₂'s fitted energy.", "Magnetism: no moments survive from a start with parallel spins.", "Occupations of the d shells' natural orbitals, out of 1 for each spin, with U = 2.8 eV on Cr: Cr, 0.45 × 2, 0.44 × 2, 0.43 in both spins.", "Band gap (PBE+U): 2.77 eV, indirect, from the zone-boundary point k = (0.5, 0, 0) to a point near k = (0.11, 0.14, 0.17). The least direct gap is 2.80 eV, at a point near k = (0.37, 0.06, 0.21). Here k is in the reciprocal axes of the conventional cell."]}, "run_times": {"this_calculation": ["The learned potential PET-OMat, first guess at the structure, which DFT may not use (24 atoms): 11 s on 4 vCPUs (AMD EPYC).", "PBE+U single point (24 atoms, 36 k-points, spin-polarised): 49 s on 4 vCPUs (Intel Xeon).", "PBE+U single point (24 atoms, 120 k-points): 8 s on 16 vCPUs (AMD EPYC).", "PBE+U relaxation (24 atoms, 36 k-points, 8 steps): 11 s on 16 vCPUs (AMD EPYC).", "PBE+U single point with band energies, 2 runs (24 atoms, 120 k-points): 11 s (bands at 88 k-points) and 16 s (bands at 36 k-points) on 16 vCPUs (AMD EPYC).", "Together these used 16 vCPU-minutes."]}}